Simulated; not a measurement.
{"material": "amorphous Nd₀.₉Sc₀.₁O₁.₅ on GaN", "family": "amorphous insulators on GaN and silicon carbide", "design": {"channel": "GaN", "host": "Nd", "guest": "Sc", "share": 0.1, "nitrogen": 0}, "what": "one periodic stack of amorphous Nd₀.₉Sc₀.₁O₁.₅ and GaN(0001), with two interfaces", "formula": "Ga120Nd36Sc4H18N120O69", "method": "Quenched from the melt with the learned potential PET-MAD, and partly relaxed in r²SCAN (our DFT code) with the channel's inner planes held. The barriers use this stack's line-up, HSE06 edges for the channel, and dielectric-dependent PBE0 edges for the vibrating glass. The channel is two mirrored halves, whose backs are capped with hydrogen and face each other across a gap.", "check_against_measurements": {"summary": "Barriers for holes were compared with 18 photoemission values from three groups, mostly of simple oxides on GaN. A change of insulator within one group's values was 0.63 eV off, against 1.03 eV for predicting no change, but among the metal oxides alone it was hardly better than predicting no change. Barriers for electrons failed the same check (1.6 eV off, no better than no change), and oxynitrides, the interface's own dipole and the other properties are unchecked.", "properties": {"barrier for holes": {"bar": "missed, with an error in a change of 0.63 eV, where 0.5 was allowed and predicting no change gives 1.03", "least_change_taken_as_resolved": "0.65 eV"}}, "failed": {"barrier for electrons": "an error in a change of 1.63 eV, against a bar of 0.50 and 1.60 for predicting no change"}}, "known_limit": "Against 12 measured cases on GaN and SiC, ten of this method's conduction edges were within about 0.8 eV, as often high as low. MgO's was about 3 eV too low, and that of an oxide of Al and Ti 1.5 eV too high. So a change in the barrier for electrons between insulators was no better than predicting none. Where our DFT code holds a lanthanide's 4f shell in the core, it uses pslibrary's PAW files with an added f projector. That projector was set by agreement with VASP, so a repeat in VASP isn't wholly independent.", "caveats": ["The learned potential treated Nd as La. DFT has Nd with its 4f shell in the core, so the edges leave out any 4f levels.", "By our own rule, a cell is partly crystallised if its cations' strongest Bragg peak is over half a perfect crystal's. Glassy ones have 0.15 to 0.4 of it, and some lie between.", "The hybrid's gaps of these glasses can miss those of real films by about 2 eV either way. Silica's is 9.9 eV against a measured 8.9 (Afanas'ev and Stesmans, 2000), and MgO's barriers on GaN are 2.3 eV for holes and 0.1 for electrons, against a measured 1.2 and 2.8 (Supardan and colleagues, 2019)."], "quench_ps": 13.8, "partly_crystallised": false, "strongest_bragg_peak_of_the_cations": 0.277, "barriers_ev": {"electrons": 1.915, "holes": 0.081}, "r2scan_gap_at_one_k_point_ev": 1.814, "largest_force_left_ev_angstrom": 0.449, "structure_from_learned_potential": {"lattice_angstrom": [[9.567, 5.524, 0.0], [-9.567, 5.524, 0.0], [0.0, 0.0, 48.317]], "sites_fractional": [["Ga", 0.0, 0.4966, 0.5793], ["Ga", 0.1656, 0.8319, 0.5708], ["Ga", 0.0092, 0.9999, 0.582], ["Ga", 0.1583, 0.3267, 0.5823], ["Ga", 0.3343, 0.6734, 0.5814], ["Ga", 0.3413, 0.1714, 0.583], ["Ga", 0.4992, 0.501, 0.5802], ["Ga", 0.6708, 0.8303, 0.5829], ["Ga", 0.5023, 0.0007, 0.5715], ["Ga", 0.6757, 0.3343, 0.5814], ["Ga", 0.8347, 0.6627, 0.5835], ["Ga", 0.8279, 0.1533, 0.5798], ["N", 0.1679, 0.6659, 0.566], ["N", 0.334, 0.0011, 0.5668], ["N", 0.1735, 0.168, 0.5685], ["N", 0.3283, 0.5007, 0.5689], ["N", 0.5051, 0.8339, 0.5674], ["N", 0.5063, 0.3351, 0.5682], ["N", 0.6694, 0.6652, 0.5683], ["N", 0.8385, 0.9924, 0.5676], ["N", 0.6679, 0.167, 0.5659], ["N", 0.8364, 0.5017, 0.5672], ["N", 0.9981, 0.83, 0.5668], ["N", 0.9935, 0.3255, 0.5672], ["Ga", 0.1667, 0.6639, 0.5254], ["Ga", 0.3336, 0.0027, 0.5248], ["Ga", 0.1674, 0.1671, 0.5277], ["Ga", 0.3322, 0.4991, 0.5277], ["Ga", 0.5012, 0.8306, 0.5261], ["Ga", 0.5014, 0.334, 0.5275], ["Ga", 0.6674, 0.6664, 0.5277], ["Ga", 0.8339, 0.9984, 0.5273], ["Ga", 0.6699, 0.1701, 0.5255], ["Ga", 0.8335, 0.501, 0.5271], ["Ga", 0.9958, 0.8326, 0.5261], ["Ga", 0.9996, 0.332, 0.5269], ["N", 0.0, 0.5, 0.5137], ["N", 0.1667, 0.8333, 0.5137], ["N", 0.0, 0.0, 0.5137], ["N", 0.1667, 0.3333, 0.5137], ["N", 0.3333, 0.6667, 0.5137], ["N", 0.3333, 0.1667, 0.5137], ["N", 0.5, 0.5, 0.5137], ["N", 0.6667, 0.8333, 0.5137], ["N", 0.5, 0.0, 0.5137], ["N", 0.6667, 0.3333, 0.5137], ["N", 0.8333, 0.6667, 0.5137], ["N", 0.8333, 0.1667, 0.5137], ["Ga", 0.0, 0.5, 0.4732], ["Ga", 0.1667, 0.8333, 0.4732], ["Ga", 0.0, 0.0, 0.4732], ["Ga", 0.1667, 0.3333, 0.4732], ["Ga", 0.3333, 0.6667, 0.4732], ["Ga", 0.3333, 0.1667, 0.4732], ["Ga", 0.5, 0.5, 0.4732], ["Ga", 0.6667, 0.8333, 0.4732], ["Ga", 0.5, 0.0, 0.4732], ["Ga", 0.6667, 0.3333, 0.4732], ["Ga", 0.8333, 0.6667, 0.4732], ["Ga", 0.8333, 0.1667, 0.4732], ["N", 0.1667, 0.6667, 0.4599], ["N", 0.3333, 1.0, 0.4599], ["N", 0.1667, 0.1667, 0.4599], ["N", 0.3333, 0.5, 0.4599], ["N", 0.5, 0.8333, 0.4599], ["N", 0.5, 0.3333, 0.4599], ["N", 0.6667, 0.6667, 0.4599], ["N", 0.8333, 1.0, 0.4599], ["N", 0.6667, 0.1667, 0.4599], ["N", 0.8333, 0.5, 0.4599], ["N", 0.0, 0.8333, 0.4599], ["N", 1.0, 0.3333, 0.4599], ["Ga", 0.1667, 0.6667, 0.4194], ["Ga", 0.3333, 1.0, 0.4194], ["Ga", 0.1667, 0.1667, 0.4194], ["Ga", 0.3333, 0.5, 0.4194], ["Ga", 0.5, 0.8333, 0.4194], ["Ga", 0.5, 0.3333, 0.4194], ["Ga", 0.6667, 0.6667, 0.4194], ["Ga", 0.8333, 1.0, 0.4194], ["Ga", 0.6667, 0.1667, 0.4194], ["Ga", 0.8333, 0.5, 0.4194], ["Ga", 0.0, 0.8333, 0.4194], ["Ga", 1.0, 0.3333, 0.4194], ["N", 0.0, 0.5, 0.4062], ["N", 0.1667, 0.8333, 0.4062], ["N", 0.0, 0.0, 0.4062], ["N", 0.1667, 0.3333, 0.4062], ["N", 0.3333, 0.6667, 0.4062], ["N", 0.3333, 0.1667, 0.4062], ["N", 0.5, 0.5, 0.4062], ["N", 0.6667, 0.8333, 0.4062], ["N", 0.5, 0.0, 0.4062], ["N", 0.6667, 0.3333, 0.4062], ["N", 0.8333, 0.6667, 0.4062], ["N", 0.8333, 0.1667, 0.4062], ["Ga", 0.0, 0.5, 0.3657], ["Ga", 0.1667, 0.8333, 0.3657], ["Ga", 0.0, 0.0, 0.3657], ["Ga", 0.1667, 0.3333, 0.3657], ["Ga", 0.3333, 0.6667, 0.3657], ["Ga", 0.3333, 0.1667, 0.3657], ["Ga", 0.5, 0.5, 0.3657], ["Ga", 0.6667, 0.8333, 0.3657], ["Ga", 0.5, 0.0, 0.3657], ["Ga", 0.6667, 0.3333, 0.3657], ["Ga", 0.8333, 0.6667, 0.3657], ["Ga", 0.8333, 0.1667, 0.3657], ["N", 0.1667, 0.6667, 0.3524], ["N", 0.3333, 1.0, 0.3524], ["N", 0.1667, 0.1667, 0.3524], ["N", 0.3333, 0.5, 0.3524], ["N", 0.5, 0.8333, 0.3524], ["N", 0.5, 0.3333, 0.3524], ["N", 0.6667, 0.6667, 0.3524], ["N", 0.8333, 1.0, 0.3524], ["N", 0.6667, 0.1667, 0.3524], ["N", 0.8333, 0.5, 0.3524], ["N", 0.0, 0.8333, 0.3524], ["N", 1.0, 0.3333, 0.3524], ["H", 0.3333, 1.0, 0.3313], ["H", 0.1667, 0.1667, 0.3313], ["H", 0.3333, 0.5, 0.3313], ["H", 0.5, 0.8333, 0.3313], ["H", 0.6667, 0.6667, 0.3313], ["H", 0.6667, 0.1667, 0.3313], ["H", 0.8333, 0.5, 0.3313], ["H", 0.0, 0.8333, 0.3313], ["H", 1.0, 0.3333, 0.3313], ["Ga", 0.9999, 0.4957, 0.9999], ["Ga", 0.17, 0.8338, 0.0009], ["Ga", 0.0036, 0.0001, 0.9991], ["Ga", 0.1667, 0.3336, 0.0151], ["Ga", 0.3273, 0.6615, 0.9984], ["Ga", 0.3339, 0.1784, 0.9993], ["Ga", 0.5036, 0.5009, 0.0076], ["Ga", 0.6684, 0.8335, 0.0001], ["Ga", 0.4996, 0.0028, 0.9966], ["Ga", 0.6671, 0.3361, 0.9975], ["Ga", 0.8374, 0.667, 0.996], ["Ga", 0.8379, 0.162, 0.0006], ["N", 0.1661, 0.6629, 0.0136], ["N", 0.3373, 0.0094, 0.012], ["N", 0.1656, 0.165, 0.0155], ["N", 0.3366, 0.502, 0.0146], ["N", 0.4969, 0.8323, 0.0115], ["N", 0.5031, 0.3344, 0.014], ["N", 0.671, 0.6673, 0.0128], ["N", 0.8353, 0.9956, 0.0137], ["N", 0.6692, 0.1674, 0.0111], ["N", 0.834, 0.5009, 0.0119], ["N", 0.0003, 0.8324, 0.0125], ["N", 0.9983, 0.3319, 0.0158], ["Ga", 0.1664, 0.6661, 0.0537], ["Ga", 0.3347, 0.0009, 0.053], ["Ga", 0.1663, 0.1607, 0.0558], ["Ga", 0.337, 0.5051, 0.0564], ["Ga", 0.4998, 0.8344, 0.0527], ["Ga", 0.5008, 0.3311, 0.0547], ["Ga", 0.6708, 0.6696, 0.0542], ["Ga", 0.8341, 0.9997, 0.0538], ["Ga", 0.666, 0.1663, 0.0526], ["Ga", 0.8328, 0.5007, 0.0527], ["Ga", 0.9995, 0.8323, 0.0531], ["Ga", 0.9945, 0.3333, 0.056], ["N", 0.0, 0.5, 0.067], ["N", 0.1667, 0.8333, 0.067], ["N", 0.0, 0.0, 0.067], ["N", 0.1667, 0.3333, 0.067], ["N", 0.3333, 0.6667, 0.067], ["N", 0.3333, 0.1667, 0.067], ["N", 0.5, 0.5, 0.067], ["N", 0.6667, 0.8333, 0.067], ["N", 0.5, 0.0, 0.067], ["N", 0.6667, 0.3333, 0.067], ["N", 0.8333, 0.6667, 0.067], ["N", 0.8333, 0.1667, 0.067], ["Ga", 0.0, 0.5, 0.1075], ["Ga", 0.1667, 0.8333, 0.1075], ["Ga", 0.0, 0.0, 0.1075], ["Ga", 0.1667, 0.3333, 0.1075], ["Ga", 0.3333, 0.6667, 0.1075], ["Ga", 0.3333, 0.1667, 0.1075], ["Ga", 0.5, 0.5, 0.1075], ["Ga", 0.6667, 0.8333, 0.1075], ["Ga", 0.5, 0.0, 0.1075], ["Ga", 0.6667, 0.3333, 0.1075], ["Ga", 0.8333, 0.6667, 0.1075], ["Ga", 0.8333, 0.1667, 0.1075], ["N", 0.1667, 0.6667, 0.1208], ["N", 0.3333, 1.0, 0.1208], ["N", 0.1667, 0.1667, 0.1208], ["N", 0.3333, 0.5, 0.1208], ["N", 0.5, 0.8333, 0.1208], ["N", 0.5, 0.3333, 0.1208], ["N", 0.6667, 0.6667, 0.1208], ["N", 0.8333, 1.0, 0.1208], ["N", 0.6667, 0.1667, 0.1208], ["N", 0.8333, 0.5, 0.1208], ["N", 0.0, 0.8333, 0.1208], ["N", 1.0, 0.3333, 0.1208], ["Ga", 0.1667, 0.6667, 0.1613], ["Ga", 0.3333, 1.0, 0.1613], ["Ga", 0.1667, 0.1667, 0.1613], ["Ga", 0.3333, 0.5, 0.1613], ["Ga", 0.5, 0.8333, 0.1613], ["Ga", 0.5, 0.3333, 0.1613], ["Ga", 0.6667, 0.6667, 0.1613], ["Ga", 0.8333, 1.0, 0.1613], ["Ga", 0.6667, 0.1667, 0.1613], ["Ga", 0.8333, 0.5, 0.1613], ["Ga", 0.0, 0.8333, 0.1613], ["Ga", 1.0, 0.3333, 0.1613], ["N", 0.0, 0.5, 0.1745], ["N", 0.1667, 0.8333, 0.1745], ["N", 0.0, 0.0, 0.1745], ["N", 0.1667, 0.3333, 0.1745], ["N", 0.3333, 0.6667, 0.1745], ["N", 0.3333, 0.1667, 0.1745], ["N", 0.5, 0.5, 0.1745], ["N", 0.6667, 0.8333, 0.1745], ["N", 0.5, 0.0, 0.1745], ["N", 0.6667, 0.3333, 0.1745], ["N", 0.8333, 0.6667, 0.1745], ["N", 0.8333, 0.1667, 0.1745], ["Ga", 0.0, 0.5, 0.215], ["Ga", 0.1667, 0.8333, 0.215], ["Ga", 0.0, 0.0, 0.215], ["Ga", 0.1667, 0.3333, 0.215], ["Ga", 0.3333, 0.6667, 0.215], ["Ga", 0.3333, 0.1667, 0.215], ["Ga", 0.5, 0.5, 0.215], ["Ga", 0.6667, 0.8333, 0.215], ["Ga", 0.5, 0.0, 0.215], ["Ga", 0.6667, 0.3333, 0.215], ["Ga", 0.8333, 0.6667, 0.215], ["Ga", 0.8333, 0.1667, 0.215], ["N", 0.1667, 0.6667, 0.2283], ["N", 0.3333, 1.0, 0.2283], ["N", 0.1667, 0.1667, 0.2283], ["N", 0.3333, 0.5, 0.2283], ["N", 0.5, 0.8333, 0.2283], ["N", 0.5, 0.3333, 0.2283], ["N", 0.6667, 0.6667, 0.2283], ["N", 0.8333, 1.0, 0.2283], ["N", 0.6667, 0.1667, 0.2283], ["N", 0.8333, 0.5, 0.2283], ["N", 0.0, 0.8333, 0.2283], ["N", 1.0, 0.3333, 0.2283], ["H", 0.3333, 1.0, 0.2494], ["H", 0.1667, 0.1667, 0.2494], ["H", 0.3333, 0.5, 0.2494], ["H", 0.5, 0.8333, 0.2494], ["H", 0.6667, 0.6667, 0.2494], ["H", 0.6667, 0.1667, 0.2494], ["H", 0.8333, 0.5, 0.2494], ["H", 0.0, 0.8333, 0.2494], ["H", 1.0, 0.3333, 0.2494], ["O", 0.9088, 0.2795, 0.783], ["O", 0.6669, 0.8244, 0.9622], ["Nd", 0.0236, 0.9309, 0.7212], ["Nd", 0.3619, 0.8751, 0.7106], ["O", 0.6991, 0.1411, 0.6684], ["Nd", 0.4082, 0.0631, 0.7813], ["O", 0.1919, 0.8297, 0.964], ["Nd", 0.364, 0.6952, 0.7742], ["O", 0.2317, 0.4331, 0.7833], ["O", 0.8521, 0.7613, 0.8344], ["O", 0.6146, 0.4996, 0.6874], ["Nd", 0.5547, 0.9386, 0.6437], ["O", 0.5928, 0.5638, 0.8156], ["O", 0.7799, 0.1066, 0.616], ["O", 0.3465, 0.2686, 0.6732], ["O", 0.3051, 0.1742, 0.8055], ["O", 0.0392, 0.0736, 0.6797], ["O", 0.3279, 0.6551, 0.7262], ["O", 0.4176, 0.1134, 0.8966], ["Nd", 0.7197, 0.075, 0.8117], ["O", 0.8547, 0.5708, 0.7858], ["O", 0.3308, 0.6315, 0.9607], ["O", 0.8899, 0.1704, 0.9643], ["O", 0.2709, 0.0204, 0.7052], ["O", 0.6355, 0.234, 0.8019], ["Nd", 0.558, 0.377, 0.6434], ["O", 0.7347, 0.0954, 0.9064], ["Nd", 0.7549, 0.1094, 0.7117], ["Nd", 0.5355, 0.9805, 0.8859], ["Nd", 0.0442, 0.2023, 0.7626], ["O", 0.7488, 0.695, 0.8963], ["O", 0.9924, 0.7902, 0.6746], ["O", 0.846, 0.4813, 0.9117], ["Nd", 0.0842, 0.4151, 0.8218], ["O", 0.7118, 0.3349, 0.6187], ["O", 0.3316, 0.7115, 0.6185], ["O", 0.039, 0.9799, 0.6188], ["Nd", 0.8502, 0.5689, 0.7005], ["Nd", 0.4742, 0.2459, 0.7138], ["O", 0.207, 0.7132, 0.893], ["O", 0.6641, 0.9376, 0.8532], ["Sc", 0.1766, 0.2627, 0.6969], ["Nd", 0.3765, 0.2534, 0.8668], ["O", 0.5884, 0.8569, 0.688], ["Nd", 0.2489, 0.7583, 0.8408], ["Nd", 0.8618, 0.8715, 0.932], ["O", 0.1284, 0.3175, 0.6201], ["O", 0.1856, 0.923, 0.8463], ["Nd", 0.1256, 0.2809, 0.9527], ["Nd", 0.7728, 0.443, 0.8339], ["Nd", 0.0641, 0.0165, 0.8242], ["Nd", 0.2812, 0.03, 0.9376], ["Nd", 0.9846, 0.7653, 0.8738], ["Sc", 0.4937, 0.8097, 0.9473], ["Nd", 0.2891, 0.55, 0.8956], ["Nd", 0.8909, 0.3005, 0.6413], ["Nd", 0.7737, 0.3653, 0.7623], ["O", 0.0047, 0.5788, 0.846], ["Nd", 0.9297, 0.1562, 0.8761], ["O", 0.0252, 0.5089, 0.6166], ["Nd", 0.2222, 0.0467, 0.6559], ["O", 0.8835, 0.0206, 0.735], ["O", 0.0413, 0.0332, 0.9616], ["O", 0.0256, 0.3048, 0.7176], ["O", 0.3813, 0.1651, 0.6194], ["O", 0.5287, 0.3153, 0.7572], ["O", 0.2339, 0.2266, 0.733], ["O", 0.6068, 0.4014, 0.8671], ["O", 0.6488, 0.3386, 0.96], ["O", 0.8391, 0.676, 0.958], ["O", 0.4559, 0.9056, 0.8055], ["Nd", 0.559, 0.6554, 0.7133], ["O", 0.3206, 0.2281, 0.9634], ["O", 0.271, 0.8409, 0.7568], ["O", 0.8583, 0.6761, 0.6213], ["O", 0.0721, 0.3237, 0.9122], ["O", 0.0044, 0.4603, 0.9631], ["O", 0.0625, 0.8641, 0.9177], ["O", 0.9683, 0.9787, 0.8749], ["O", 0.8751, 0.9987, 0.7974], ["O", 0.4948, 0.7754, 0.9076], ["O", 0.0139, 0.5793, 0.7356], ["Sc", 0.066, 0.7041, 0.7701], ["O", 0.3183, 0.5874, 0.8498], ["Nd", 0.6425, 0.7103, 0.8544], ["Nd", 0.8546, 0.858, 0.6467], ["O", 0.1601, 0.6418, 0.7981], ["O", 0.5427, 0.0613, 0.735], ["O", 0.4814, 0.4934, 0.6183], ["O", 0.3242, 0.8875, 0.66], ["Nd", 0.6404, 0.4795, 0.9182], ["Nd", 0.7835, 0.7434, 0.7823], ["Nd", 0.3014, 0.5069, 0.64], ["O", 0.8513, 0.2624, 0.8425], ["O", 0.2613, 0.4669, 0.6858], ["O", 0.4939, 0.9889, 0.9579], ["O", 0.0412, 0.5386, 0.6755], ["O", 0.6566, 0.8176, 0.6209], ["Nd", 0.0554, 0.6514, 0.9337], ["O", 0.1242, 0.2445, 0.8435], ["Sc", 0.1302, 0.5101, 0.7106], ["O", 0.5477, 0.6468, 0.7604], ["Nd", 0.1011, 0.7063, 0.6418], ["Nd", 0.4266, 0.4058, 0.7867], ["Nd", 0.7966, 0.2783, 0.9372], ["O", 0.7331, 0.3328, 0.7143], ["O", 0.031, 0.8675, 0.7715], ["O", 0.397, 0.4076, 0.9002], ["O", 0.8007, 0.7158, 0.727]]}, "structure_after_r2scan": {"lattice_angstrom": [[9.567, 5.524, 0.0], [-9.567, 5.524, 0.0], [0.0, 0.0, 48.317]], "sites_fractional": [["Ga", 0.001, 0.499, 0.5806], ["Ga", 0.1673, 0.8337, 0.5725], ["Ga", 0.0128, 0.0032, 0.5822], ["Ga", 0.1633, 0.3328, 0.5827], ["Ga", 0.336, 0.6747, 0.5824], ["Ga", 0.3427, 0.1751, 0.5846], ["Ga", 0.5021, 0.5023, 0.5814], ["Ga", 0.6696, 0.8338, 0.5846], ["Ga", 0.5049, 0.0041, 0.5728], ["Ga", 0.6755, 0.3388, 0.5831], ["Ga", 0.8378, 0.6675, 0.5837], ["Ga", 0.8333, 0.1591, 0.5814], ["N", 0.1695, 0.6676, 0.5666], ["N", 0.3357, 0.0039, 0.5676], ["N", 0.1759, 0.1716, 0.5687], ["N", 0.3335, 0.5046, 0.5689], ["N", 0.5057, 0.8364, 0.5676], ["N", 0.5068, 0.3363, 0.5684], ["N", 0.6708, 0.6693, 0.5691], ["N", 0.8396, 0.9952, 0.5685], ["N", 0.6708, 0.1711, 0.567], ["N", 0.8371, 0.5041, 0.5676], ["N", 0.0012, 0.8336, 0.5666], ["N", 0.9972, 0.3301, 0.5674], ["Ga", 0.1668, 0.6642, 0.5262], ["Ga", 0.3336, 0.0029, 0.5257], ["Ga", 0.168, 0.1679, 0.5282], ["Ga", 0.333, 0.4997, 0.5282], ["Ga", 0.5012, 0.8311, 0.5267], ["Ga", 0.5014, 0.3341, 0.5281], ["Ga", 0.6675, 0.6671, 0.5284], ["Ga", 0.8339, 0.9986, 0.5281], ["Ga", 0.6705, 0.1708, 0.5264], ["Ga", 0.8334, 0.5011, 0.5277], ["Ga", 0.9966, 0.8329, 0.5264], ["Ga", 1.0, 0.3325, 0.5275], ["N", 0.0, 0.5, 0.5137], ["N", 0.1667, 0.8333, 0.5137], ["N", 0.0, 0.0, 0.5137], ["N", 0.1667, 0.3333, 0.5137], ["N", 0.3333, 0.6667, 0.5137], ["N", 0.3333, 0.1667, 0.5137], ["N", 0.5, 0.5, 0.5137], ["N", 0.6667, 0.8333, 0.5137], ["N", 0.5, 0.0, 0.5137], ["N", 0.6667, 0.3333, 0.5137], ["N", 0.8333, 0.6667, 0.5137], ["N", 0.8333, 0.1667, 0.5137], ["Ga", 0.0, 0.5, 0.4732], ["Ga", 0.1667, 0.8333, 0.4732], ["Ga", 0.0, 0.0, 0.4732], ["Ga", 0.1667, 0.3333, 0.4732], ["Ga", 0.3333, 0.6667, 0.4732], ["Ga", 0.3333, 0.1667, 0.4732], ["Ga", 0.5, 0.5, 0.4732], ["Ga", 0.6667, 0.8333, 0.4732], ["Ga", 0.5, 0.0, 0.4732], ["Ga", 0.6667, 0.3333, 0.4732], ["Ga", 0.8333, 0.6667, 0.4732], ["Ga", 0.8333, 0.1667, 0.4732], ["N", 0.1667, 0.6667, 0.4599], ["N", 0.3333, 1.0, 0.4599], ["N", 0.1667, 0.1667, 0.4599], ["N", 0.3333, 0.5, 0.4599], ["N", 0.5, 0.8333, 0.4599], ["N", 0.5, 0.3333, 0.4599], ["N", 0.6667, 0.6667, 0.4599], ["N", 0.8333, 1.0, 0.4599], ["N", 0.6667, 0.1667, 0.4599], ["N", 0.8333, 0.5, 0.4599], ["N", 0.0, 0.8333, 0.4599], ["N", 1.0, 0.3333, 0.4599], ["Ga", 0.1667, 0.6667, 0.4194], ["Ga", 0.3333, 1.0, 0.4194], ["Ga", 0.1667, 0.1667, 0.4194], ["Ga", 0.3333, 0.5, 0.4194], ["Ga", 0.5, 0.8333, 0.4194], ["Ga", 0.5, 0.3333, 0.4194], ["Ga", 0.6667, 0.6667, 0.4194], ["Ga", 0.8333, 1.0, 0.4194], ["Ga", 0.6667, 0.1667, 0.4194], ["Ga", 0.8333, 0.5, 0.4194], ["Ga", 0.0, 0.8333, 0.4194], ["Ga", 1.0, 0.3333, 0.4194], ["N", 0.0, 0.5, 0.4062], ["N", 0.1667, 0.8333, 0.4062], ["N", 0.0, 0.0, 0.4062], ["N", 0.1667, 0.3333, 0.4062], ["N", 0.3333, 0.6667, 0.4062], ["N", 0.3333, 0.1667, 0.4062], ["N", 0.5, 0.5, 0.4062], ["N", 0.6667, 0.8333, 0.4062], ["N", 0.5, 0.0, 0.4062], ["N", 0.6667, 0.3333, 0.4062], ["N", 0.8333, 0.6667, 0.4062], ["N", 0.8333, 0.1667, 0.4062], ["Ga", 0.0, 0.5, 0.3657], ["Ga", 0.1667, 0.8333, 0.3657], ["Ga", 0.0, 0.0, 0.3657], ["Ga", 0.1667, 0.3333, 0.3657], ["Ga", 0.3333, 0.6667, 0.3657], ["Ga", 0.3333, 0.1667, 0.3657], ["Ga", 0.5, 0.5, 0.3657], ["Ga", 0.6667, 0.8333, 0.3657], ["Ga", 0.5, 0.0, 0.3657], ["Ga", 0.6667, 0.3333, 0.3657], ["Ga", 0.8333, 0.6667, 0.3657], ["Ga", 0.8333, 0.1667, 0.3657], ["N", 0.1667, 0.6667, 0.3524], ["N", 0.3333, 1.0, 0.3524], ["N", 0.1667, 0.1667, 0.3524], ["N", 0.3333, 0.5, 0.3524], ["N", 0.5, 0.8333, 0.3524], ["N", 0.5, 0.3333, 0.3524], ["N", 0.6667, 0.6667, 0.3524], ["N", 0.8333, 1.0, 0.3524], ["N", 0.6667, 0.1667, 0.3524], ["N", 0.8333, 0.5, 0.3524], ["N", 0.0, 0.8333, 0.3524], ["N", 1.0, 0.3333, 0.3524], ["H", 0.3333, 1.0, 0.3313], ["H", 0.1667, 0.1667, 0.3313], ["H", 0.3333, 0.5, 0.3313], ["H", 0.5, 0.8333, 0.3313], ["H", 0.6667, 0.6667, 0.3313], ["H", 0.6667, 0.1667, 0.3313], ["H", 0.8333, 0.5, 0.3313], ["H", 0.0, 0.8333, 0.3313], ["H", 1.0, 0.3333, 0.3313], ["Ga", 0.9999, 0.4986, 0.9992], ["Ga", 0.1673, 0.8279, 0.9996], ["Ga", 0.0014, 0.9966, 0.9976], ["Ga", 0.1623, 0.3323, 0.0101], ["Ga", 0.3287, 0.6611, 0.998], ["Ga", 0.3333, 0.1732, 0.9981], ["Ga", 0.5024, 0.4997, 0.0061], ["Ga", 0.6671, 0.8331, 0.9993], ["Ga", 0.4979, 0.9974, 0.9956], ["Ga", 0.6669, 0.3334, 0.9956], ["Ga", 0.8364, 0.6637, 0.9955], ["Ga", 0.8446, 0.1649, 0.9996], ["N", 0.1677, 0.6619, 0.0137], ["N", 0.3354, 0.0049, 0.0113], ["N", 0.1644, 0.1649, 0.0137], ["N", 0.3343, 0.4985, 0.0143], ["N", 0.4973, 0.8309, 0.0119], ["N", 0.5018, 0.3325, 0.0129], ["N", 0.6698, 0.6667, 0.0123], ["N", 0.8356, 0.9952, 0.0131], ["N", 0.6699, 0.1639, 0.01], ["N", 0.8311, 0.4981, 0.012], ["N", 0.0, 0.8308, 0.0122], ["N", 0.9983, 0.3351, 0.0158], ["Ga", 0.1665, 0.6659, 0.0534], ["Ga", 0.3342, 0.0001, 0.0522], ["Ga", 0.166, 0.1628, 0.0544], ["Ga", 0.3347, 0.5027, 0.0553], ["Ga", 0.4997, 0.8341, 0.0524], ["Ga", 0.5009, 0.3312, 0.0537], ["Ga", 0.6703, 0.6693, 0.0535], ["Ga", 0.8341, 0.9995, 0.0531], ["Ga", 0.6664, 0.1658, 0.0516], ["Ga", 0.8324, 0.5, 0.0522], ["Ga", 0.9996, 0.8323, 0.0525], ["Ga", 0.9966, 0.334, 0.0554], ["N", 0.0, 0.5, 0.067], ["N", 0.1667, 0.8333, 0.067], ["N", 0.0, 0.0, 0.067], ["N", 0.1667, 0.3333, 0.067], ["N", 0.3333, 0.6667, 0.067], ["N", 0.3333, 0.1667, 0.067], ["N", 0.5, 0.5, 0.067], ["N", 0.6667, 0.8333, 0.067], ["N", 0.5, 0.0, 0.067], ["N", 0.6667, 0.3333, 0.067], ["N", 0.8333, 0.6667, 0.067], ["N", 0.8333, 0.1667, 0.067], ["Ga", 0.0, 0.5, 0.1075], ["Ga", 0.1667, 0.8333, 0.1075], ["Ga", 0.0, 0.0, 0.1075], ["Ga", 0.1667, 0.3333, 0.1075], ["Ga", 0.3333, 0.6667, 0.1075], ["Ga", 0.3333, 0.1667, 0.1075], ["Ga", 0.5, 0.5, 0.1075], ["Ga", 0.6667, 0.8333, 0.1075], ["Ga", 0.5, 0.0, 0.1075], ["Ga", 0.6667, 0.3333, 0.1075], ["Ga", 0.8333, 0.6667, 0.1075], ["Ga", 0.8333, 0.1667, 0.1075], ["N", 0.1667, 0.6667, 0.1208], ["N", 0.3333, 1.0, 0.1208], ["N", 0.1667, 0.1667, 0.1208], ["N", 0.3333, 0.5, 0.1208], ["N", 0.5, 0.8333, 0.1208], ["N", 0.5, 0.3333, 0.1208], ["N", 0.6667, 0.6667, 0.1208], ["N", 0.8333, 1.0, 0.1208], ["N", 0.6667, 0.1667, 0.1208], ["N", 0.8333, 0.5, 0.1208], ["N", 0.0, 0.8333, 0.1208], ["N", 1.0, 0.3333, 0.1208], ["Ga", 0.1667, 0.6667, 0.1613], ["Ga", 0.3333, 1.0, 0.1613], ["Ga", 0.1667, 0.1667, 0.1613], ["Ga", 0.3333, 0.5, 0.1613], ["Ga", 0.5, 0.8333, 0.1613], ["Ga", 0.5, 0.3333, 0.1613], ["Ga", 0.6667, 0.6667, 0.1613], ["Ga", 0.8333, 1.0, 0.1613], ["Ga", 0.6667, 0.1667, 0.1613], ["Ga", 0.8333, 0.5, 0.1613], ["Ga", 0.0, 0.8333, 0.1613], ["Ga", 1.0, 0.3333, 0.1613], ["N", 0.0, 0.5, 0.1745], ["N", 0.1667, 0.8333, 0.1745], ["N", 0.0, 0.0, 0.1745], ["N", 0.1667, 0.3333, 0.1745], ["N", 0.3333, 0.6667, 0.1745], ["N", 0.3333, 0.1667, 0.1745], ["N", 0.5, 0.5, 0.1745], ["N", 0.6667, 0.8333, 0.1745], ["N", 0.5, 0.0, 0.1745], ["N", 0.6667, 0.3333, 0.1745], ["N", 0.8333, 0.6667, 0.1745], ["N", 0.8333, 0.1667, 0.1745], ["Ga", 0.0, 0.5, 0.215], ["Ga", 0.1667, 0.8333, 0.215], ["Ga", 0.0, 0.0, 0.215], ["Ga", 0.1667, 0.3333, 0.215], ["Ga", 0.3333, 0.6667, 0.215], ["Ga", 0.3333, 0.1667, 0.215], ["Ga", 0.5, 0.5, 0.215], ["Ga", 0.6667, 0.8333, 0.215], ["Ga", 0.5, 0.0, 0.215], ["Ga", 0.6667, 0.3333, 0.215], ["Ga", 0.8333, 0.6667, 0.215], ["Ga", 0.8333, 0.1667, 0.215], ["N", 0.1667, 0.6667, 0.2283], ["N", 0.3333, 1.0, 0.2283], ["N", 0.1667, 0.1667, 0.2283], ["N", 0.3333, 0.5, 0.2283], ["N", 0.5, 0.8333, 0.2283], ["N", 0.5, 0.3333, 0.2283], ["N", 0.6667, 0.6667, 0.2283], ["N", 0.8333, 1.0, 0.2283], ["N", 0.6667, 0.1667, 0.2283], ["N", 0.8333, 0.5, 0.2283], ["N", 0.0, 0.8333, 0.2283], ["N", 1.0, 0.3333, 0.2283], ["H", 0.3333, 1.0, 0.2494], ["H", 0.1667, 0.1667, 0.2494], ["H", 0.3333, 0.5, 0.2494], ["H", 0.5, 0.8333, 0.2494], ["H", 0.6667, 0.6667, 0.2494], ["H", 0.6667, 0.1667, 0.2494], ["H", 0.8333, 0.5, 0.2494], ["H", 0.0, 0.8333, 0.2494], ["H", 1.0, 0.3333, 0.2494], ["O", 0.8754, 0.2869, 0.779], ["O", 0.6674, 0.832, 0.9613], ["Nd", 0.0036, 0.9389, 0.7207], ["Nd", 0.3355, 0.8744, 0.7125], ["O", 0.6745, 0.1527, 0.6672], ["Nd", 0.3968, 0.0661, 0.7839], ["O", 0.1776, 0.8058, 0.9631], ["Nd", 0.3354, 0.6943, 0.7737], ["O", 0.2054, 0.4087, 0.7822], ["O", 0.8544, 0.8231, 0.8332], ["O", 0.605, 0.5526, 0.6849], ["Nd", 0.5337, 0.9377, 0.6468], ["O", 0.5818, 0.5966, 0.8194], ["O", 0.795, 0.1234, 0.6177], ["O", 0.3327, 0.2771, 0.6749], ["O", 0.3129, 0.1881, 0.8123], ["O", 0.0198, 0.0711, 0.6758], ["O", 0.284, 0.648, 0.7256], ["O", 0.3876, 0.0736, 0.8953], ["Nd", 0.7061, 0.0814, 0.8098], ["O", 0.8261, 0.5735, 0.7886], ["O", 0.345, 0.6255, 0.9615], ["O", 0.9259, 0.1935, 0.9653], ["O", 0.2416, 0.0147, 0.7051], ["O", 0.6172, 0.2328, 0.8015], ["Nd", 0.5475, 0.3751, 0.6477], ["O", 0.7208, 0.1021, 0.9071], ["Nd", 0.7126, 0.1211, 0.7115], ["Nd", 0.5258, 0.9742, 0.8866], ["Nd", 0.9945, 0.1974, 0.758], ["O", 0.7294, 0.6654, 0.8941], ["O", 0.9681, 0.7953, 0.6769], ["O", 0.8312, 0.4588, 0.9093], ["Nd", 0.0664, 0.4014, 0.8186], ["O", 0.7051, 0.348, 0.6206], ["O", 0.3364, 0.7094, 0.6195], ["O", 0.0488, 0.9856, 0.6188], ["Nd", 0.8178, 0.5755, 0.7023], ["Nd", 0.4252, 0.2358, 0.7185], ["O", 0.1987, 0.6975, 0.8929], ["O", 0.6636, 0.9639, 0.8522], ["Sc", 0.136, 0.258, 0.6937], ["Nd", 0.3393, 0.205, 0.8651], ["O", 0.5521, 0.8793, 0.6913], ["Nd", 0.207, 0.738, 0.8437], ["Nd", 0.8472, 0.8493, 0.931], ["O", 0.1433, 0.3341, 0.6198], ["O", 0.1701, 0.9381, 0.8459], ["Nd", 0.1317, 0.2425, 0.9434], ["Nd", 0.7556, 0.4268, 0.8362], ["Nd", 0.0578, 0.0238, 0.8157], ["Nd", 0.2746, 0.0035, 0.9374], ["Nd", 0.9731, 0.7946, 0.8715], ["Sc", 0.4895, 0.7975, 0.9443], ["Nd", 0.2677, 0.527, 0.8925], ["Nd", 0.8799, 0.3142, 0.6438], ["Nd", 0.7378, 0.3754, 0.7634], ["O", 0.9744, 0.607, 0.8476], ["Nd", 0.9029, 0.1525, 0.8747], ["O", 0.0164, 0.5134, 0.6177], ["Nd", 0.2151, 0.0533, 0.6568], ["O", 0.8321, 0.0074, 0.7283], ["O", 0.0305, 0.0136, 0.9599], ["O", 0.9761, 0.2968, 0.7148], ["O", 0.3801, 0.1714, 0.6213], ["O", 0.4854, 0.3143, 0.7615], ["O", 0.1711, 0.1969, 0.7295], ["O", 0.5752, 0.3528, 0.8667], ["O", 0.6481, 0.3244, 0.9583], ["O", 0.8368, 0.6667, 0.9579], ["O", 0.4565, 0.9102, 0.802], ["Nd", 0.586, 0.7072, 0.717], ["O", 0.3173, 0.2052, 0.9613], ["O", 0.2468, 0.8401, 0.7582], ["O", 0.8704, 0.6943, 0.621], ["O", 0.052, 0.3218, 0.9086], ["O", 0.9994, 0.4776, 0.9624], ["O", 0.0583, 0.8571, 0.916], ["O", 0.9092, 0.9611, 0.8873], ["O", 0.8632, 0.0173, 0.7912], ["O", 0.4907, 0.7601, 0.9035], ["O", 0.9763, 0.5766, 0.7369], ["Sc", 0.0401, 0.7036, 0.7715], ["O", 0.2579, 0.5548, 0.8471], ["Nd", 0.6504, 0.7456, 0.8574], ["Nd", 0.8583, 0.8744, 0.6457], ["O", 0.1353, 0.634, 0.7991], ["O", 0.5043, 0.0714, 0.7354], ["O", 0.4889, 0.491, 0.6192], ["O", 0.2988, 0.8843, 0.6596], ["Nd", 0.6198, 0.4424, 0.9117], ["Nd", 0.7603, 0.7487, 0.7855], ["Nd", 0.3122, 0.5123, 0.6413], ["O", 0.841, 0.2736, 0.8402], ["O", 0.1893, 0.4517, 0.6805], ["O", 0.4753, 0.9665, 0.9574], ["O", 0.9792, 0.531, 0.6771], ["O", 0.6522, 0.8311, 0.6226], ["Nd", 0.0319, 0.6424, 0.9299], ["O", 0.0807, 0.2146, 0.8407], ["Sc", 0.0867, 0.5059, 0.7102], ["O", 0.5308, 0.6615, 0.7624], ["Nd", 0.0696, 0.7003, 0.6451], ["Nd", 0.4104, 0.4144, 0.7933], ["Nd", 0.8143, 0.2849, 0.9372], ["O", 0.6793, 0.3409, 0.7147], ["O", 0.0182, 0.8786, 0.7733], ["O", 0.3501, 0.361, 0.9002], ["O", 0.7912, 0.723, 0.7319]]}, "definitions": "The barrier for holes is the channel's valence edge less the insulator's, and that for electrons is the insulator's conduction edge less the channel's. By our own rule, the glass's valence edge passes over one filled level for every 20 anions, which in oxides usually puts it 0.2 to 0.7 eV under the highest, and with nitrogen can put it further. Its conduction edge passes over up to as many empty levels that are spread over fewer than ten atoms.", "run_times": ["r²SCAN and HSE06 on the channel's crystal in our DFT code (4 atoms): 11 s on 16 vCPUs (Intel Xeon).", "melt, quench and vibrations of the glass with PET-MAD, 6 runs (95 atoms): 1,651 to 2,562 s each on 4 vCPUs (AMD EPYC).", "r²SCAN relaxation of the glass in our DFT code, 6 runs (95 atoms): 391 to 532 s each on 16 vCPUs (AMD EPYC, Intel Xeon).", "levels of the glass in our DFT code, once with HSE06 and twice with dielectric-dependent PBE0, 6 runs (95 atoms): 216 to 703 s each on 16 vCPUs (AMD EPYC, Intel Xeon).", "melt and quench of the insulator on the channel with PET-MAD, 10 runs (277 atoms): 896 to 1,455 s each on 16 vCPUs (AMD EPYC, Intel Xeon).", "r²SCAN relaxation of the stack in our DFT code, 10 runs (367 atoms): 586 to 1,243 s each on 16 vCPUs (AMD EPYC, Intel Xeon)."]}